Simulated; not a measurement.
{"formula": "CsTlAs", "space_group": "C2/m", "property": "effective masses", "method": {"name": "r²SCAN+rVV10 without spin–orbit coupling or phonons, as the bare bands' conductivity masses, averaged over each edge's carriers at 300 K", "program": "The DFT code and BoltzTraP2 26.3.1"}, "notes": ["A carrier's mass is the harmonic mean over directions.", "The distance to the next band is the least at one k-point, among the states within 0.1 eV of the edge.", "Coordinates of k are in the reciprocal axes of the conventional cell."], "caution": "Some of these results are doubtful; see the notes after them.", "structure": {"cell": {"a": 13.242, "b": 7.769, "c": 4.578, "beta": 108.57}, "sites": [["Cs", "4i", 0.1846, 0, 0.6825], ["Tl", "4g", 0, 0.2796, 0], ["As", "4i", 0.4036, 0, 0.3625]], "relaxed_in": "r²SCAN+rVV10", "starting_structure": "a calculated one from the Open Quantum Materials Database"}, "values": {"electron_mass_mₑ": 0.24, "electron_masses_by_direction_mₑ": {"at 25° from c": 0.17, "along b": 0.24, "at 24° from [101]": 0.46}, "electron_density_of_states_mass_mₑ": 0.4, "effective_density_of_conduction_states_at_300_K_per_cm3": 6.4e+18, "conduction_bottom_at": "near k = (1, 0, −0.07)", "distance_to_the_next_conduction_band_eV": 0.49, "hole_mass_mₑ": 0.47, "hole_masses_by_direction_mₑ": {"at 11° from c": 0.22, "along b": 0.66, "at 11° from the normal to the bc plane": 4.2}, "hole_density_of_states_mass_mₑ": 0.86, "effective_density_of_valence_states_at_300_K_per_cm3": 2e+19, "valence_top_at": "zone-boundary point k = (1, 0, −0.5)", "distance_to_the_next_valence_band_eV": 1.65}, "ground_state": {"method": "r²SCAN+rVV10", "program": "dft", "energy_above_hull_meV_per_atom": 15, "magnetic_order": "none"}, "notes_on_the_results": {"notes": ["The gap of these bands, 0.20 eV, is well under HSE06's with spin–orbit coupling, 0.39, so a light band's mass is probably too light.", "The remaining notes are on the crystal's structure and ground state.", "In r²SCAN+rVV10, a gap as narrow as this crystal's is often half the real one, or less."], "on_the_method": {"known_error": "These bands' gap is far from HSE06's, which our tests don't cover, and a light band's mass can then be off by a factor of two or more."}}, "run_times": {"this_property": ["r²SCAN+rVV10 single point with band energies, 2 runs (6 atoms, 96 k-points): 9 s (bands at 1 k-point) and 45 s (bands at 70 k-points) on 4 vCPUs (Intel Xeon).", "r²SCAN+rVV10 single point with band energies, 4 runs (6 atoms, 96 k-points): from 8 s (bands at 256 k-points) to 9 s (bands at 272 k-points) on 16 vCPUs (AMD EPYC), summing to 33 s.", "BoltzTraP2, band interpolation and Boltzmann transport (6 atoms, 2 bands, 558 irreducible k-points): 5 s on 4 vCPUs (AMD EPYC).", "Together these used 13 vCPU-minutes."]}}